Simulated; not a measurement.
{"formula": "Pd3Se2", "space_group": "R32", "property": "electron–phonon coupling and superconductivity", "method": {"name": "Harmonic phonons and their coupling to the electrons by linear response in r²SCAN, without spin–orbit coupling, and then the isotropic Eliashberg equations, with an assumed μ* of 0.13, the conventional value (arXiv:cond-mat/9604124), which we take at the phonons' root mean square energy", "program": "dft", "known_error": "In our tests on 39 superconductors it gave 0.3 to 5.5 times the measured transition temperature, and typically 1.3 times, on 20 its λ was typically 1.5 times the value inferred from experiment, and a few metals that hardly superconduct, or don't, got transitions of up to 12 K."}, "notes": ["The mesh of phonons stands for a supercell 14 Å wide. The electrons' smearing of 0.4 eV, with which the phonons were calculated, can hide a weak charge-density wave. For the sums over the Fermi surface, the phonons and their coupling were interpolated onto a much denser mesh.", "A transition temperature of zero means that none was found down to 0.1 K."], "caution": "Some of these results are doubtful; see the notes after them.", "values": {"electron_phonon_coupling_lambda": 0.25, "lambda_by_the_element_that_moves": {"Pd": 0.16, "Se": 0.1}, "three_lowest_branches_share_of_lambda_percent": 28, "most_strongly_coupled_share_of_the_zone_that_gives_half_of_lambda_percent": 45, "superconducting_temperature_K": 0.0, "superconducting_temperature_at_other_mu_star_K": {"0.10": 0, "0.16": 0}, "superconducting_temperature_anisotropic_K": 0.0, "sommerfeld_coefficient_with_phonon_enhancement_mJ_per_K2_per_mol_of_formula_units": 5.4, "states_of_both_spins_at_fermi_level_per_eV_per_atom": 0.37, "plasma_energy_eV": 3.4, "root_mean_square_fermi_speed_1e6_m_per_s": 0.48, "coupling_weighted_logarithmic_mean_phonon_energy_meV": 14, "coupling_weighted_root_mean_square_phonon_energy_meV": 17, "lambda_times_mean_square_phonon_energy_meV2": 75, "phonon_energy_below_which_half_of_lambda_lies_meV": 16, "highest_phonon_energy_meV": 27}, "structure": {"cell": {"a": 6.458, "c": 7.854}, "sites": [["Pd", "9d", 0.2504, 0, 0], ["Se", "6c", 0, 0, 0.2528]], "relaxed_in": "r²SCAN", "starting_structure": "a calculated one from the Open Quantum Materials Database"}, "ground_state": {"method": "r²SCAN", "program": "dft", "energy_above_hull_meV_per_atom": 16, "magnetic_order": "none"}, "notes_on_the_results": {"notes": ["With an eighth of the points on the mesh for the Fermi surface, λ comes out 2% higher. The full mesh's density of states is within 3% of the converged one. The phonons' own mesh wasn't refined. The phonons were calculated directly at none of the wavevectors that would double the primitive cell, so an instability there could be missed.", "The remaining notes are on the crystal's structure and ground state.", "Learned potentials relaxed some other structures of this formula and put them higher, and DFT didn't calculate them, so one may still be lower."]}, "run_times": {"this_property": ["r²SCAN single point, 2 runs (5 atoms): 6 s (108 k-points) and 16 s (1,024 k-points) on 4 vCPUs (Intel Xeon).", "r²SCAN relaxation (5 atoms, 500 k-points, 2 steps): 24 s on 4 vCPUs (Intel Xeon Platinum 8124M).", "r²SCAN DFPT electron–phonon coupling with its ground state, Boltzmann resistivity and Eliashberg equations (5 atoms, 6×6×6 k-mesh, 3×3×3 q-mesh, 18×18×18 fine k- and q-mesh): 3.7 min on 60 vCPUs (AMD EPYC).", "Together these used 3.7 vCPU-hours."]}}